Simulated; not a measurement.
{"fragment": "Si2H6", "formula": "Si2H6", "covered_by": "tmm*, 2 in the cell, or 2.1 a nm²", "abbreviations": {"tmm": "trimethylenemethane, C4H6"}, "face": "CsCl-type RuSi(110)", "about": "Part of a network of reactions for the thermal atomic layer deposition of RuSi on itself. The slab was cut from the crystal at rev-vdW-DF2's lattice (a = 2.931 Å), and is 6.3 Å thick, with its lowest 50% of atoms held and Ru and Si outermost. In rev-vdW-DF2 it had the lowest surface energy of 8 endings of 5 low-index faces that aren't polar, each in its smallest cell, at chemical potentials midway between those of the film's equilibria with its two neighbouring solids. In rev-vdW-DF2's tests of this slab with Cl, CO and an adatom, a finer k-mesh than the energies' moved an energy of adsorption by up to 0.03 eV (1.5%), a wider cell (where the site was the same) by 0.02 eV (1.1%), and more held layers by 0.04 eV (2.2%), where the percentages are of those energies' mean size. The film is taken to be this form of the crystal, though it may grow in another, or be amorphous.", "method": "Plane-wave PAW DFT in our DFT code. rev-vdW-DF2 made the structures and vibrations, from starts that learned potentials proposed, and r²SCAN+rVV10, optB88-vdW and RPBE are single points on those structures. optB88-vdW is close kin to rev-vdW-DF2, so their agreement shows little. RPBE has no dispersion, so it binds large fragments too weakly, to the slab and to each other. A star marks what is adsorbed. Energies are electronic, with no zero-point energy unless they say so. PET-MAD ran with D3 dispersion. The slab is Ru32Si32, with its lowest 32 atoms held, in a cell of 0.97 nm² by 22.5 Å, with a dipole correction. Its k-mesh is 2×2 shifted for structures and 3×3 for energies, which are extrapolated from a Gaussian smearing of 0.2 eV. Each energy had a search for lower electronic states. rev-vdW-DF2's also tested for a magnet, and the other methods have spin only where it found one. In a bond or a structure the slab's atoms are marked (s) and the layer's (l), and z is from the slab's highest atom under the layer alone. Atoms count as bonded within 1.22 times the sum of their covalent radii plus 0.1 Å, and hollows of different stacking aren't told apart. Wavenumbers are with the slab held still, so by the reduced mass the stretch of a bond to one of its atoms is too low, by up to about half where that atom is much the lighter. The layer is held still too, so the stretch of a heavy atom's bond to one of its light atoms can be several times too low. The layer's copies are spectators, and whatever the equation names is added to them. Every structure has that same count, which stay whole on the slab but are arranged anew, and its energy is taken against the layer alone, as its own search arranged it, which needn't be the lowest way. What is added can squeeze the spectators into the rest of a small cell, which can cost more than on a wide face at this coverage. Only a metal atom that is added, bare or in a complex, may bond to spectators, and not if one of its ligands is their like. Any other bond to one counts as another species, and so as another step. Whether such a layer would form, or last at a process's temperature, isn't tested here.", "the_layer_alone_in_rev-vdW-DF2": {"copies_by_their_bonds": {"C to 1 Ru (×2); C to 1 Si": 2}}, "known_errors": ["Against 9 binding energies of H, O and small molecules on Ru, Rh and Ir, derived from measurements, the mean absolute error was 0.33 eV (29% of the mean size) in rev-vdW-DF2, 0.49 (43%) in r²SCAN+rVV10, 0.33 (29%) in optB88-vdW and 0.29 (25%) in RPBE. In rev-vdW-DF2, all of them were too strong. RPBE's error is mostly that of NH₃ and two alkanes, which it binds too weakly or not at all. In rev-vdW-DF2, 7 differences between them of over 0.2 eV (0.61 on average) were 25% off, and 100% had the right sign. So rev-vdW-DF2 missed our pass mark (0.2 eV and 25%, with differences under 50% off and 85% right in sign). Trends between faces are barely tested. No measured case had a halogen, a precursor or a large ligand, or was on Mo or a compound.", "That check is of clean faces. Among spectators only two values were checked, water's binding among O on Ru and CO's barrier to burning among O on Rh (with 0.44 of a layer, against the measured 0.5), and the mean absolute error was 0.18 eV (20% of the mean size) in rev-vdW-DF2, 0.33 (37%) in r²SCAN+rVV10, 0.18 (21%) in optB88-vdW and 0.27 (30%) in RPBE. These are too few for a pass.", "A lower arrangement may exist. A fragment that is no step's reactant has seldom had such a start.", "Of 161 random states and tops on covered faces, a search twice as long from another seed found one lower by over 0.1 eV for 29 (18%), by 1.12 eV at most, and only a higher one for 25. It found one for 1 of the 2 that had none.", "In 14 random cases with no spin in the narrower cells, VASP's r²SCAN+rVV10 gave the saddles' heights over their two ends within 0.008 eV of this program's on average (1.0% of their mean size), and 0.04 eV at worst."], "search": "The learned potential PET-MAD relaxed 56 starts, and then 32 changes to the lowest. The starts brought the free molecule down onto the layer or into a hole in it, or took its poses from the clean face, so a lower form may lie behind a barrier. Some were set aside, as it broke up (19 starts). Another learned potential relaxed the lowest again. DFT relaxed 3 of the proposed structures.", "reaction": "Si2H6(g) → Si2H6*", "its_energy_eV": {"covered": {"rev-vdW-DF2": -2.66, "r²SCAN+rVV10": -2.91, "optB88-vdW": -2.45, "RPBE": -1.29, "range": "1.62 eV, 70% of their mean size (0.46 eV without RPBE)", "signs": "agree"}}, "entrance": "PET-MAD pressed the molecule through the layer onto the slab and lifted it off in several ways, and DFT relaxed only the highest point of the lowest one or two, with the height of its centre held and springs that keep its bonds from stretching far, which can raise it. A point whose layer then moved by over 0.8 Å is passed over, so the easiest way in may be lower. It lay 5.1 Å from the slab, and at -0.20 eV against the free molecule in rev-vdW-DF2. So no clear barrier over the gas was seen, but the potential may hide one further in. The layer moved by up to 0.5 Å in that relaxation, so a point further in may lie higher.", "in_rev-vdW-DF2": {"bonded": "Si to 2 Ru (×2); H to 1 Ru (×2)", "bonded_on_the_clean_face": "Si to 2 Ru (×2); H to 1 Ru (×2)", "bonds_to_the_slab_Å": {"Si1–Ru(s)": [2.38, 2.54], "H3–Ru(s)": [1.73], "Si5–Ru(s)": [2.4, 2.46], "H7–Ru(s)": [1.69]}, "own_bonds_Å": {"Si1–H2": 1.5, "Si1–H3": 1.68, "Si1–H4": 1.5, "Si1–Si5": 2.88, "Si5–H6": 1.5, "Si5–H7": 1.8, "Si5–H8": 1.5}, "bader_charge_e": 0.23, "bader_charges_e": {"Si1": 1.85, "H2": -0.65, "H3": -0.46, "H4": -0.65, "Si5": 1.8, "H6": -0.65, "H7": -0.36, "H8": -0.65}, "work_function_eV": {"the_layer_alone": 4.26, "with_it": 4.27}, "wavenumbers_cm-1": "112 147 187 250 315 317 326 477 530 543 636 643 663 710 866 947 979 1226 1579 1689 2072 2079 2091 2104", "to_the_nearest_spectators_Å": ["H6–H(l) 2.18", "H8–H(l) 2.18"], "structure_Å": "Si1 0.00 0.00 1.72; H2 -0.93 0.73 2.65; H3 0.95 1.35 1.40; H4 1.00 -0.63 2.65; Si5 -1.66 -2.35 1.72; H6 -0.73 -3.06 2.66; H7 -2.68 -3.80 1.40; H8 -2.64 -1.71 2.66; Ru(s) 0.87 1.22 -0.33; Ru(s) -0.82 -1.16 -0.19; Ru(s) -2.51 -3.55 -0.26; H(l) 0.15 -5.01 2.23; H(l) -4.77 -1.53 2.22"}, "doubts": ["Some of these results are doubtful; see the notes after them."], "notes_on_the_results": {"doubts": ["On PET-MAD 19 of 56 starts of Si2H6* broke up, so it may split where it reaches the slab, as most of those starts put it in a ready hole in the layer. Its state is only the lowest that stayed whole.", "On PET-MAD 32 of 40 starts of Si2H6* on the clean face broke up, so it may split as it lands. Its state is only the lowest that stayed whole."]}, "run_times": ["a search for a fragment's layers with the learned potential PET-MAD (124 atoms): 1,858 s on 16 vCPUs (AMD EPYC).", "anneals by molecular dynamics, and relaxations with a learned potential, and not DFT (84 atoms): 142 s on one shared H100.", "relaxations with a learned potential, and not DFT, 2 runs (84 to 92 atoms): 1 s each on one shared H100.", "rev-vdW-DF2 relaxation of a slab in our DFT code, 8 runs (84 to 92 atoms): 51 to 209 s each on 16 vCPUs (AMD EPYC, Intel Xeon).", "rev-vdW-DF2 single point on a slab in our DFT code, with a search for lower electronic states, 7 runs (84 to 92 atoms): 29 to 270 s each on 16 vCPUs (AMD EPYC, Intel Xeon).", "a search for a fragment's poses with the learned potential PET-MAD (72 atoms): 243 s on 16 vCPUs (AMD EPYC).", "a search for a fragment's poses among spectators with the learned potential PET-MAD (92 atoms): 828 s on 16 vCPUs (Intel Xeon).", "r²SCAN+rVV10 single point on a slab in our DFT code, with a search for lower electronic states, 4 runs (84 to 92 atoms): 74 to 249 s each on 16 vCPUs (AMD EPYC, Intel Xeon).", "optB88-vdW single point on a slab in our DFT code, with a search for lower electronic states, 4 runs (84 to 92 atoms): 29 to 62 s each on 16 vCPUs (AMD EPYC, Intel Xeon).", "RPBE single point on a slab in our DFT code, with a search for lower electronic states, 4 runs (84 to 92 atoms): 23 to 82 s each on 16 vCPUs (AMD EPYC, Intel Xeon).", "rev-vdW-DF2 force constants of an adsorbate by finite differences in our DFT code, 2 runs (92 atoms): 277 to 498 s each on 16 vCPUs (Intel Xeon).", "rev-vdW-DF2 relaxation with a molecule's height held in our DFT code, with the learned potential PET-MAD choosing the steps, 2 runs (92 atoms): 129 to 249 s each on 16 vCPUs (AMD EPYC, Intel Xeon)."]}